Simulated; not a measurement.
{"formula": "LiIn2GaF6", "space_group": "Fm-3m", "property": "effective masses", "method": {"name": "r²SCAN without spin–orbit coupling or phonons, as the bare bands' conductivity masses, averaged over each edge's carriers at 300 K", "program": "The DFT code and BoltzTraP2 26.3.1", "known_error": "In our tests against HSE06 with spin–orbit coupling, r²SCAN's mean masses were 8% off for the electrons of 12 semiconductors and 13% off for the holes of nine, which were mostly too light."}, "notes": ["The distance to the next band is the least at one k-point, among the states within 0.1 eV of the edge.", "Spin–orbit coupling on its heavy atoms can change the masses markedly.", "The remaining notes are on the crystal's structure and ground state.", "The gap of a halide in r²SCAN is typically 25 to 35% too narrow, by our tests."], "structure": {"cell": {"a": 8.187}, "sites": [["Li", "4a", 0, 0, 0], ["In", "8c", 0.25, 0.25, 0.25], ["Ga", "4b", 0.5, 0.5, 0.5], ["F", "24e", 0.266, 0, 0]], "relaxed_in": "r²SCAN", "starting_structure": "a calculated one from the Alexandria database"}, "values": {"electron_mass_mₑ": 0.48, "electron_density_of_states_mass_mₑ": 1.2, "effective_density_of_conduction_states_at_300_K_per_cm3": 3.2e+19, "conduction_bottom_at": "X", "distance_to_the_next_conduction_band_eV": 1.21, "hole_mass_mₑ": 1.7, "hole_density_of_states_mass_mₑ": 3.8, "effective_density_of_valence_states_at_300_K_per_cm3": 1.9e+20, "valence_top_at": "X", "distance_to_the_next_valence_band_eV": 0.12}, "ground_state": {"method": "r²SCAN", "program": "dft", "energy_above_hull_meV_per_atom": 64, "magnetic_order": "none"}, "run_times": {"this_property": ["r²SCAN single point with band energies, 3 runs (10 atoms, 4×4×4 k-mesh): from 5 s (bands at 113 k-points) to 20 s (bands at 88 k-points) on 4 vCPUs (Intel Xeon), summing to 33 s.", "r²SCAN single point with band energies, 3 runs (10 atoms, 4×4×4 k-mesh): from 4 s to 15 s (both of those: bands at 320 k-points) on 16 vCPUs, summing to 31 s.", "BoltzTraP2, band interpolation and Boltzmann transport (10 atoms, 3 bands, 380 irreducible k-points): 11 s on 4 vCPUs (AMD EPYC).", "Together these used 11 vCPU-minutes."]}}